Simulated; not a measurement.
{"material": "amorphous Si₀.₇Y₀.₃O₁.₈₅ on 4H-SiC", "family": "amorphous insulators on GaN and silicon carbide", "design": {"channel": "4H-SiC", "host": "Si", "guest": "Y", "share": 0.3, "nitrogen": 0}, "what": "one periodic stack of amorphous Si₀.₇Y₀.₃O₁.₈₅ and 4H-SiC(0001), with two interfaces", "formula": "Y10C120H24O75Si144", "method": "Quenched from the melt with the learned potential PET-MAD, and partly relaxed in r²SCAN with the channel's inner planes held. The barriers use this stack's line-up, HSE06 edges for the channel, and dielectric-dependent PBE0 edges for the vibrating glass. The channel is two mirrored halves, whose backs are capped with hydrogen and face each other across a gap.", "check_against_measurements": {"summary": "Barriers for holes were compared with 18 photoemission values from three groups, mostly of simple oxides on GaN. A change of insulator within one group's values was 0.63 eV off, against 1.03 eV for predicting no change, but among the metal oxides alone it was hardly better than predicting no change. Barriers for electrons failed the same check (1.6 eV off, no better than no change), and oxynitrides, the interface's own dipole and the other properties are unchecked.", "properties": {"barrier for holes": {"bar": "missed, with an error in a change of 0.63 eV, where 0.5 was allowed and predicting no change gives 1.03", "least_change_taken_as_resolved": "0.65 eV"}}, "failed": {"barrier for electrons": "an error in a change of 1.63 eV, against a bar of 0.50 and 1.60 for predicting no change"}}, "known_limit": "Against 12 measured cases on GaN and SiC, ten of this method's conduction edges were within about 0.8 eV, as often high as low. MgO's was about 3 eV too low, and that of an oxide of Al and Ti 1.5 eV too high. So a change in the barrier for electrons between insulators was no better than predicting none.", "caveats": ["By our own rule, a cell is partly crystallised if its cations' strongest Bragg peak is over half a perfect crystal's. Glassy ones have 0.15 to 0.4 of it, and some lie between.", "The hybrid's gaps of these glasses can miss those of real films by about 2 eV either way. Silica's is 9.9 eV against a measured 8.9 (Afanas'ev and Stesmans, 2000), and MgO's barriers on GaN are 2.3 eV for holes and 0.1 for electrons, against a measured 1.2 and 2.8 (Supardan and colleagues, 2019)."], "against_photoemission": "This very pair wasn't compared. In the check's SiO₂ on 4H-SiC, the insulator's conduction edge over the channel's valence edge is 0.13 eV above one group's measured value, and the barrier for holes is 0.88 eV above one group's measured value. This design may miss by another amount.", "quench_ps": 13.8, "partly_crystallised": false, "strongest_bragg_peak_of_the_cations": 0.259, "barriers_ev": {"electrons": 2.279, "holes": 2.398}, "r2scan_gap_at_one_k_point_ev": 3.131, "largest_force_left_ev_angstrom": 0.083, "structure_from_learned_potential": {"lattice_angstrom": [[9.228, 5.328, 0.0], [-9.228, 5.328, 0.0], [0.0, 0.0, 44.85]], "sites_fractional": [["Si", 0.9999, 0.5016, 0.6118], ["Si", 0.1764, 0.8351, 0.6131], ["Si", 0.0057, 0.002, 0.6114], ["Si", 0.1705, 0.3374, 0.612], ["Si", 0.3385, 0.6693, 0.6097], ["Si", 0.3374, 0.1727, 0.6131], ["Si", 0.5035, 0.5037, 0.6082], ["Si", 0.6707, 0.834, 0.6093], ["Si", 0.5042, 0.0028, 0.6099], ["Si", 0.675, 0.3385, 0.6124], ["Si", 0.8326, 0.6673, 0.6105], ["Si", 0.8366, 0.1641, 0.6105], ["C", 0.1692, 0.6671, 0.5978], ["C", 0.336, 0.0042, 0.5979], ["C", 0.1708, 0.1699, 0.5977], ["C", 0.336, 0.5027, 0.5962], ["C", 0.5041, 0.836, 0.596], ["C", 0.5052, 0.3352, 0.5981], ["C", 0.67, 0.6688, 0.5948], ["C", 0.838, 0.9996, 0.5964], ["C", 0.6707, 0.1697, 0.5977], ["C", 0.836, 0.503, 0.5968], ["C", 0.0059, 0.8331, 0.599], ["C", 0.0015, 0.335, 0.5978], ["Si", 0.1666, 0.6667, 0.5552], ["Si", 0.333, 0.0008, 0.5554], ["Si", 0.1675, 0.1672, 0.5554], ["Si", 0.3333, 0.5005, 0.5544], ["Si", 0.5006, 0.8336, 0.5543], ["Si", 0.5008, 0.333, 0.5552], ["Si", 0.6673, 0.667, 0.5538], ["Si", 0.8344, 1.0, 0.5546], ["Si", 0.6673, 0.1675, 0.5551], ["Si", 0.8335, 0.5003, 0.5549], ["Si", 0.0015, 0.8332, 0.5556], ["Si", 0.0002, 0.3337, 0.5553], ["C", 0.1667, 0.5, 0.541], ["C", 0.3333, 0.8333, 0.541], ["C", 0.1667, 1.0, 0.541], ["C", 0.3333, 0.3333, 0.541], ["C", 0.5, 0.6667, 0.541], ["C", 0.5, 0.1667, 0.541], ["C", 0.6667, 0.5, 0.541], ["C", 0.8333, 0.8333, 0.541], ["C", 0.6667, 1.0, 0.541], ["C", 0.8333, 0.3333, 0.541], ["C", 0.0, 0.6667, 0.541], ["C", 0.0, 0.1667, 0.541], ["Si", 0.1667, 0.5, 0.4987], ["Si", 0.3333, 0.8333, 0.4987], ["Si", 0.1667, 1.0, 0.4987], ["Si", 0.3333, 0.3333, 0.4987], ["Si", 0.5, 0.6667, 0.4987], ["Si", 0.5, 0.1667, 0.4987], ["Si", 0.6667, 0.5, 0.4987], ["Si", 0.8333, 0.8333, 0.4987], ["Si", 0.6667, 1.0, 0.4987], ["Si", 0.8333, 0.3333, 0.4987], ["Si", 0.0, 0.6667, 0.4987], ["Si", 0.0, 0.1667, 0.4987], ["C", 0.1667, 0.6667, 0.4847], ["C", 0.3333, 0.0, 0.4847], ["C", 0.1667, 0.1667, 0.4847], ["C", 0.3333, 0.5, 0.4847], ["C", 0.5, 0.8333, 0.4847], ["C", 0.5, 0.3333, 0.4847], ["C", 0.6667, 0.6667, 0.4847], ["C", 0.8333, 0.0, 0.4847], ["C", 0.6667, 0.1667, 0.4847], ["C", 0.8333, 0.5, 0.4847], ["C", 0.0, 0.8333, 0.4847], ["C", 0.0, 0.3333, 0.4847], ["Si", 0.1667, 0.6667, 0.4426], ["Si", 0.3333, 0.0, 0.4426], ["Si", 0.1667, 0.1667, 0.4426], ["Si", 0.3333, 0.5, 0.4426], ["Si", 0.5, 0.8333, 0.4426], ["Si", 0.5, 0.3333, 0.4426], ["Si", 0.6667, 0.6667, 0.4426], ["Si", 0.8333, 0.0, 0.4426], ["Si", 0.6667, 0.1667, 0.4426], ["Si", 0.8333, 0.5, 0.4426], ["Si", 0.0, 0.8333, 0.4426], ["Si", 0.0, 0.3333, 0.4426], ["C", 1.0, 0.5, 0.4287], ["C", 0.1667, 0.8333, 0.4287], ["C", 0.0, 0.0, 0.4287], ["C", 0.1667, 0.3333, 0.4287], ["C", 0.3333, 0.6667, 0.4287], ["C", 0.3333, 0.1667, 0.4287], ["C", 0.5, 0.5, 0.4287], ["C", 0.6667, 0.8333, 0.4287], ["C", 0.5, 1.0, 0.4287], ["C", 0.6667, 0.3333, 0.4287], ["C", 0.8333, 0.6667, 0.4287], ["C", 0.8333, 0.1667, 0.4287], ["Si", 1.0, 0.5, 0.3865], ["Si", 0.1667, 0.8333, 0.3865], ["Si", 0.0, 0.0, 0.3865], ["Si", 0.1667, 0.3333, 0.3865], ["Si", 0.3333, 0.6667, 0.3865], ["Si", 0.3333, 0.1667, 0.3865], ["Si", 0.5, 0.5, 0.3865], ["Si", 0.6667, 0.8333, 0.3865], ["Si", 0.5, 1.0, 0.3865], ["Si", 0.6667, 0.3333, 0.3865], ["Si", 0.8333, 0.6667, 0.3865], ["Si", 0.8333, 0.1667, 0.3865], ["C", 0.1667, 0.6667, 0.3724], ["C", 0.3333, 0.0, 0.3724], ["C", 0.1667, 0.1667, 0.3724], ["C", 0.3333, 0.5, 0.3724], ["C", 0.5, 0.8333, 0.3724], ["C", 0.5, 0.3333, 0.3724], ["C", 0.6667, 0.6667, 0.3724], ["C", 0.8333, 0.0, 0.3724], ["C", 0.6667, 0.1667, 0.3724], ["C", 0.8333, 0.5, 0.3724], ["C", 0.0, 0.8333, 0.3724], ["C", 0.0, 0.3333, 0.3724], ["H", 0.1667, 0.6667, 0.3485], ["H", 0.3333, 0.0, 0.3485], ["H", 0.1667, 0.1667, 0.3485], ["H", 0.3333, 0.5, 0.3485], ["H", 0.5, 0.8333, 0.3485], ["H", 0.5, 0.3333, 0.3485], ["H", 0.6667, 0.6667, 0.3485], ["H", 0.8333, 0.0, 0.3485], ["H", 0.6667, 0.1667, 0.3485], ["H", 0.8333, 0.5, 0.3485], ["H", 0.0, 0.8333, 0.3485], ["H", 0.0, 0.3333, 0.3485], ["Si", 0.9944, 0.5007, 0.0014], ["Si", 0.1661, 0.8387, 0.0004], ["Si", 0.9956, 0.0028, 0.9998], ["Si", 0.163, 0.3384, 0.9981], ["Si", 0.3336, 0.6735, 0.9986], ["Si", 0.3301, 0.1693, 0.0017], ["Si", 0.4927, 0.4987, 0.9984], ["Si", 0.6667, 0.8389, 0.0012], ["Si", 0.4962, 0.0038, 0.0008], ["Si", 0.6658, 0.3372, 0.0005], ["Si", 0.8313, 0.6658, 0.9994], ["Si", 0.8332, 0.1675, 1.0], ["C", 0.1647, 0.6692, 0.0129], ["C", 0.3308, 0.0025, 0.0158], ["C", 0.1633, 0.1704, 0.0133], ["C", 0.3309, 0.5044, 0.0129], ["C", 0.4985, 0.8371, 0.0139], ["C", 0.4983, 0.3361, 0.0137], ["C", 0.6633, 0.6668, 0.0122], ["C", 0.8326, 0.0032, 0.0155], ["C", 0.6661, 0.1692, 0.0132], ["C", 0.8306, 0.5022, 0.0155], ["C", 0.9971, 0.835, 0.0129], ["C", 0.9969, 0.3351, 0.014], ["Si", 0.1667, 0.6671, 0.0558], ["Si", 0.3328, 0.0002, 0.0569], ["Si", 0.1657, 0.1674, 0.0558], ["Si", 0.333, 0.5009, 0.0555], ["Si", 0.4995, 0.8338, 0.0561], ["Si", 0.4999, 0.3342, 0.0561], ["Si", 0.6659, 0.6662, 0.0555], ["Si", 0.8335, 0.0009, 0.0567], ["Si", 0.6668, 0.1671, 0.056], ["Si", 0.8328, 0.5004, 0.0568], ["Si", 0.9994, 0.8336, 0.0558], ["Si", 0.9995, 0.3333, 0.0561], ["C", 0.1667, 0.5, 0.0701], ["C", 0.3333, 0.8333, 0.0701], ["C", 0.1667, 1.0, 0.0701], ["C", 0.3333, 0.3333, 0.0701], ["C", 0.5, 0.6667, 0.0701], ["C", 0.5, 0.1667, 0.0701], ["C", 0.6667, 0.5, 0.0701], ["C", 0.8333, 0.8333, 0.0701], ["C", 0.6667, 1.0, 0.0701], ["C", 0.8333, 0.3333, 0.0701], ["C", 0.0, 0.6667, 0.0701], ["C", 0.0, 0.1667, 0.0701], ["Si", 0.1667, 0.5, 0.1123], ["Si", 0.3333, 0.8333, 0.1123], ["Si", 0.1667, 1.0, 0.1123], ["Si", 0.3333, 0.3333, 0.1123], ["Si", 0.5, 0.6667, 0.1123], ["Si", 0.5, 0.1667, 0.1123], ["Si", 0.6667, 0.5, 0.1123], ["Si", 0.8333, 0.8333, 0.1123], ["Si", 0.6667, 1.0, 0.1123], ["Si", 0.8333, 0.3333, 0.1123], ["Si", 0.0, 0.6667, 0.1123], ["Si", 0.0, 0.1667, 0.1123], ["C", 0.1667, 0.6667, 0.1263], ["C", 0.3333, 0.0, 0.1263], ["C", 0.1667, 0.1667, 0.1263], ["C", 0.3333, 0.5, 0.1263], ["C", 0.5, 0.8333, 0.1263], ["C", 0.5, 0.3333, 0.1263], ["C", 0.6667, 0.6667, 0.1263], ["C", 0.8333, 0.0, 0.1263], ["C", 0.6667, 0.1667, 0.1263], ["C", 0.8333, 0.5, 0.1263], ["C", 0.0, 0.8333, 0.1263], ["C", 0.0, 0.3333, 0.1263], ["Si", 0.1667, 0.6667, 0.1684], ["Si", 0.3333, 0.0, 0.1684], ["Si", 0.1667, 0.1667, 0.1684], ["Si", 0.3333, 0.5, 0.1684], ["Si", 0.5, 0.8333, 0.1684], ["Si", 0.5, 0.3333, 0.1684], ["Si", 0.6667, 0.6667, 0.1684], ["Si", 0.8333, 0.0, 0.1684], ["Si", 0.6667, 0.1667, 0.1684], ["Si", 0.8333, 0.5, 0.1684], ["Si", 0.0, 0.8333, 0.1684], ["Si", 0.0, 0.3333, 0.1684], ["C", 1.0, 0.5, 0.1823], ["C", 0.1667, 0.8333, 0.1823], ["C", 0.0, 0.0, 0.1823], ["C", 0.1667, 0.3333, 0.1823], ["C", 0.3333, 0.6667, 0.1823], ["C", 0.3333, 0.1667, 0.1823], ["C", 0.5, 0.5, 0.1823], ["C", 0.6667, 0.8333, 0.1823], ["C", 0.5, 1.0, 0.1823], ["C", 0.6667, 0.3333, 0.1823], ["C", 0.8333, 0.6667, 0.1823], ["C", 0.8333, 0.1667, 0.1823], ["Si", 1.0, 0.5, 0.2246], ["Si", 0.1667, 0.8333, 0.2246], ["Si", 0.0, 0.0, 0.2246], ["Si", 0.1667, 0.3333, 0.2246], ["Si", 0.3333, 0.6667, 0.2246], ["Si", 0.3333, 0.1667, 0.2246], ["Si", 0.5, 0.5, 0.2246], ["Si", 0.6667, 0.8333, 0.2246], ["Si", 0.5, 1.0, 0.2246], ["Si", 0.6667, 0.3333, 0.2246], ["Si", 0.8333, 0.6667, 0.2246], ["Si", 0.8333, 0.1667, 0.2246], ["C", 0.1667, 0.6667, 0.2386], ["C", 0.3333, 0.0, 0.2386], ["C", 0.1667, 0.1667, 0.2386], ["C", 0.3333, 0.5, 0.2386], ["C", 0.5, 0.8333, 0.2386], ["C", 0.5, 0.3333, 0.2386], ["C", 0.6667, 0.6667, 0.2386], ["C", 0.8333, 0.0, 0.2386], ["C", 0.6667, 0.1667, 0.2386], ["C", 0.8333, 0.5, 0.2386], ["C", 0.0, 0.8333, 0.2386], ["C", 0.0, 0.3333, 0.2386], ["H", 0.1667, 0.6667, 0.2625], ["H", 0.3333, 0.0, 0.2625], ["H", 0.1667, 0.1667, 0.2625], ["H", 0.3333, 0.5, 0.2625], ["H", 0.5, 0.8333, 0.2625], ["H", 0.5, 0.3333, 0.2625], ["H", 0.6667, 0.6667, 0.2625], ["H", 0.8333, 0.0, 0.2625], ["H", 0.6667, 0.1667, 0.2625], ["H", 0.8333, 0.5, 0.2625], ["H", 0.0, 0.8333, 0.2625], ["H", 0.0, 0.3333, 0.2625], ["O", 0.2365, 0.4565, 0.756], ["Y", 0.2198, 0.232, 0.7541], ["Y", 0.7107, 0.4732, 0.8753], ["Y", 0.0411, 0.3917, 0.9282], ["Si", 0.3623, 0.8401, 0.6618], ["Si", 0.8911, 0.1351, 0.7925], ["O", 0.9698, 0.9986, 0.9634], ["Si", 0.6376, 0.8554, 0.7747], ["O", 0.187, 0.8657, 0.9638], ["O", 0.9259, 0.5866, 0.8521], ["O", 0.59, 0.8332, 0.7393], ["Si", 0.5549, 0.9371, 0.7172], ["O", 0.3406, 0.0293, 0.9167], ["O", 0.8535, 0.4733, 0.9146], ["O", 0.6927, 0.026, 0.8598], ["O", 0.8305, 0.141, 0.646], ["O", 0.5339, 0.0452, 0.7389], ["O", 0.1304, 0.583, 0.8103], ["O", 0.4784, 0.1836, 0.6985], ["O", 0.8061, 0.9802, 0.9145], ["Si", 0.3385, 0.1902, 0.6861], ["O", 0.5034, 0.6732, 0.9226], ["O", 0.735, 0.2867, 0.8577], ["O", 0.1807, 0.0514, 0.6952], ["O", 0.981, 0.4475, 0.7436], ["O", 0.6053, 0.6377, 0.6936], ["O", 0.3504, 0.6901, 0.647], ["O", 0.4171, 0.0167, 0.863], ["O", 0.801, 0.6593, 0.647], ["O", 0.3475, 0.1894, 0.6495], ["Si", 0.8469, 0.4701, 0.7351], ["O", 0.6244, 0.1338, 0.9048], ["O", 0.8153, 0.7386, 0.8673], ["Si", 0.2715, 0.9784, 0.842], ["O", 0.8336, 0.6427, 0.9629], ["O", 0.4422, 0.8551, 0.9075], ["Si", 0.3995, 0.282, 0.8232], ["O", 0.2131, 0.8351, 0.6498], ["O", 0.5149, 0.5267, 0.6447], ["O", 0.0125, 0.9995, 0.6472], ["O", 0.6969, 0.0179, 0.6966], ["O", 0.9244, 0.0237, 0.8129], ["O", 0.9925, 0.1753, 0.7646], ["Si", 0.8422, 0.1468, 0.6819], ["Y", 0.3112, 0.5497, 0.8017], ["Y", 0.1255, 0.7574, 0.7834], ["O", 0.3409, 0.6973, 0.9624], ["O", 0.8741, 0.2508, 0.8125], ["Y", 0.6663, 0.8213, 0.8816], ["O", 0.2177, 0.4269, 0.8496], ["O", 0.7004, 0.3524, 0.649], ["O", 0.1873, 0.5382, 0.7032], ["O", 0.8394, 0.519, 0.6994], ["O", 0.8717, 0.613, 0.7532], ["O", 0.3332, 0.3438, 0.7985], ["Si", 0.3652, 0.4703, 0.8681], ["O", 0.5369, 0.2663, 0.8147], ["O", 0.4946, 0.9835, 0.6462], ["Si", 0.8228, 0.4957, 0.9484], ["O", 0.839, 0.1518, 0.9628], ["O", 0.6827, 0.8637, 0.9652], ["Si", 0.8259, 0.9975, 0.9492], ["O", 0.3296, 0.3189, 0.7035], ["Si", 0.3654, 0.7019, 0.9263], ["Si", 0.9394, 0.9064, 0.7922], ["Y", 0.3311, 0.4976, 0.6805], ["Si", 0.9527, 0.7498, 0.8496], ["Si", 0.754, 0.1733, 0.8801], ["O", 0.3448, 0.4162, 0.9036], ["O", 0.4735, 0.0105, 0.9646], ["Si", 0.6608, 0.6676, 0.6599], ["O", 0.4117, 0.8448, 0.696], ["O", 0.9821, 0.5054, 0.6483], ["Si", 0.5231, 0.1931, 0.7342], ["O", 0.2148, 0.5896, 0.9115], ["O", 0.2284, 0.6976, 0.752], ["O", 0.2692, 0.1272, 0.8363], ["O", 0.7794, 0.8269, 0.7732], ["O", 0.8537, 0.299, 0.6899], ["O", 0.9067, 0.8602, 0.698], ["O", 0.1853, 0.3551, 0.6472], ["Y", 0.0045, 0.429, 0.8442], ["O", 0.6704, 0.814, 0.6458], ["O", 0.6835, 0.3563, 0.964], ["Y", 0.6124, 0.1198, 0.8211], ["Si", 0.0201, 0.0093, 0.6833], ["O", 0.6867, 0.3296, 0.7411], ["Si", 0.3297, 0.0142, 0.9523], ["Y", 0.7724, 0.7169, 0.7283], ["O", 0.4555, 0.3928, 0.8529], ["Si", 0.483, 0.5097, 0.9266], ["O", 0.5151, 0.7499, 0.7964], ["O", 0.1193, 0.8673, 0.8587], ["O", 0.9803, 0.1341, 0.6928], ["O", 0.9412, 0.7818, 0.8138], ["O", 0.7095, 0.0259, 0.7851], ["O", 0.3286, 0.1552, 0.9652], ["Si", 0.8439, 0.4234, 0.671], ["O", 0.0724, 0.9516, 0.7703], ["O", 0.9238, 0.266, 0.8884], ["O", 0.4759, 0.6395, 0.8623], ["O", 0.4706, 0.4791, 0.9622], ["Si", 0.1594, 0.5362, 0.7381], ["O", 0.9685, 0.4935, 0.9646], ["O", 0.3995, 0.1911, 0.7538], ["Si", 0.4584, 0.009, 0.898], ["O", 0.3067, 0.9196, 0.8121], ["O", 0.6227, 0.514, 0.9135], ["O", 0.1524, 0.3477, 0.9627]]}, "structure_after_r2scan": {"lattice_angstrom": [[9.228, 5.328, 0.0], [-9.228, 5.328, 0.0], [0.0, 0.0, 44.85]], "sites_fractional": [["Si", 0.9992, 0.4988, 0.6119], ["Si", 0.175, 0.8333, 0.6126], ["Si", 0.0059, 0.001, 0.6111], ["Si", 0.1709, 0.335, 0.6122], ["Si", 0.3377, 0.6671, 0.6093], ["Si", 0.3373, 0.1703, 0.6128], ["Si", 0.5048, 0.503, 0.6087], ["Si", 0.6712, 0.8317, 0.6099], ["Si", 0.5034, 0.0001, 0.6101], ["Si", 0.6742, 0.3365, 0.6123], ["Si", 0.8333, 0.6655, 0.6103], ["Si", 0.8348, 0.1608, 0.6107], ["C", 0.168, 0.6647, 0.5976], ["C", 0.3362, 0.0026, 0.5977], ["C", 0.171, 0.1682, 0.5975], ["C", 0.3365, 0.501, 0.5964], ["C", 0.5046, 0.8342, 0.5963], ["C", 0.505, 0.334, 0.5982], ["C", 0.6705, 0.6674, 0.5949], ["C", 0.8377, 0.9978, 0.5966], ["C", 0.6698, 0.1677, 0.5978], ["C", 0.8361, 0.5011, 0.5968], ["C", 0.0054, 0.832, 0.5988], ["C", 0.001, 0.3324, 0.5983], ["Si", 0.1662, 0.666, 0.5552], ["Si", 0.3331, 0.0006, 0.5554], ["Si", 0.1675, 0.167, 0.5554], ["Si", 0.3336, 0.5001, 0.5546], ["Si", 0.5011, 0.8334, 0.5545], ["Si", 0.501, 0.333, 0.5553], ["Si", 0.6674, 0.6669, 0.554], ["Si", 0.8341, 0.9994, 0.5548], ["Si", 0.667, 0.1671, 0.5552], ["Si", 0.8335, 0.5, 0.5549], ["Si", 0.0014, 0.8329, 0.5556], ["Si", 0.0001, 0.3331, 0.5556], ["C", 0.1667, 0.5, 0.541], ["C", 0.3333, 0.8333, 0.541], ["C", 0.1667, 1.0, 0.541], ["C", 0.3333, 0.3333, 0.541], ["C", 0.5, 0.6667, 0.541], ["C", 0.5, 0.1667, 0.541], ["C", 0.6667, 0.5, 0.541], ["C", 0.8333, 0.8333, 0.541], ["C", 0.6667, 1.0, 0.541], ["C", 0.8333, 0.3333, 0.541], ["C", 0.0, 0.6667, 0.541], ["C", 0.0, 0.1667, 0.541], ["Si", 0.1667, 0.5, 0.4987], ["Si", 0.3333, 0.8333, 0.4987], ["Si", 0.1667, 1.0, 0.4987], ["Si", 0.3333, 0.3333, 0.4987], ["Si", 0.5, 0.6667, 0.4987], ["Si", 0.5, 0.1667, 0.4987], ["Si", 0.6667, 0.5, 0.4987], ["Si", 0.8333, 0.8333, 0.4987], ["Si", 0.6667, 1.0, 0.4987], ["Si", 0.8333, 0.3333, 0.4987], ["Si", 0.0, 0.6667, 0.4987], ["Si", 0.0, 0.1667, 0.4987], ["C", 0.1667, 0.6667, 0.4847], ["C", 0.3333, 0.0, 0.4847], ["C", 0.1667, 0.1667, 0.4847], ["C", 0.3333, 0.5, 0.4847], ["C", 0.5, 0.8333, 0.4847], ["C", 0.5, 0.3333, 0.4847], ["C", 0.6667, 0.6667, 0.4847], ["C", 0.8333, 0.0, 0.4847], ["C", 0.6667, 0.1667, 0.4847], ["C", 0.8333, 0.5, 0.4847], ["C", 0.0, 0.8333, 0.4847], ["C", 0.0, 0.3333, 0.4847], ["Si", 0.1667, 0.6667, 0.4426], ["Si", 0.3333, 0.0, 0.4426], ["Si", 0.1667, 0.1667, 0.4426], ["Si", 0.3333, 0.5, 0.4426], ["Si", 0.5, 0.8333, 0.4426], ["Si", 0.5, 0.3333, 0.4426], ["Si", 0.6667, 0.6667, 0.4426], ["Si", 0.8333, 0.0, 0.4426], ["Si", 0.6667, 0.1667, 0.4426], ["Si", 0.8333, 0.5, 0.4426], ["Si", 0.0, 0.8333, 0.4426], ["Si", 0.0, 0.3333, 0.4426], ["C", 1.0, 0.5, 0.4287], ["C", 0.1667, 0.8333, 0.4287], ["C", 0.0, 0.0, 0.4287], ["C", 0.1667, 0.3333, 0.4287], ["C", 0.3333, 0.6667, 0.4287], ["C", 0.3333, 0.1667, 0.4287], ["C", 0.5, 0.5, 0.4287], ["C", 0.6667, 0.8333, 0.4287], ["C", 0.5, 1.0, 0.4287], ["C", 0.6667, 0.3333, 0.4287], ["C", 0.8333, 0.6667, 0.4287], ["C", 0.8333, 0.1667, 0.4287], ["Si", 1.0, 0.5, 0.3865], ["Si", 0.1667, 0.8333, 0.3865], ["Si", 0.0, 0.0, 0.3865], ["Si", 0.1667, 0.3333, 0.3865], ["Si", 0.3333, 0.6667, 0.3865], ["Si", 0.3333, 0.1667, 0.3865], ["Si", 0.5, 0.5, 0.3865], ["Si", 0.6667, 0.8333, 0.3865], ["Si", 0.5, 1.0, 0.3865], ["Si", 0.6667, 0.3333, 0.3865], ["Si", 0.8333, 0.6667, 0.3865], ["Si", 0.8333, 0.1667, 0.3865], ["C", 0.1667, 0.6667, 0.3724], ["C", 0.3333, 0.0, 0.3724], ["C", 0.1667, 0.1667, 0.3724], ["C", 0.3333, 0.5, 0.3724], ["C", 0.5, 0.8333, 0.3724], ["C", 0.5, 0.3333, 0.3724], ["C", 0.6667, 0.6667, 0.3724], ["C", 0.8333, 0.0, 0.3724], ["C", 0.6667, 0.1667, 0.3724], ["C", 0.8333, 0.5, 0.3724], ["C", 0.0, 0.8333, 0.3724], ["C", 0.0, 0.3333, 0.3724], ["H", 0.1667, 0.6667, 0.3485], ["H", 0.3333, 0.0, 0.3485], ["H", 0.1667, 0.1667, 0.3485], ["H", 0.3333, 0.5, 0.3485], ["H", 0.5, 0.8333, 0.3485], ["H", 0.5, 0.3333, 0.3485], ["H", 0.6667, 0.6667, 0.3485], ["H", 0.8333, 0.0, 0.3485], ["H", 0.6667, 0.1667, 0.3485], ["H", 0.8333, 0.5, 0.3485], ["H", 0.0, 0.8333, 0.3485], ["H", 0.0, 0.3333, 0.3485], ["Si", 0.9934, 0.4973, 0.0016], ["Si", 0.1648, 0.8354, 0.0003], ["Si", 0.9937, 0.9986, 0.9997], ["Si", 0.1619, 0.3346, 0.9982], ["Si", 0.3316, 0.6689, 0.9986], ["Si", 0.3288, 0.1659, 0.0013], ["Si", 0.4919, 0.4951, 0.9987], ["Si", 0.6641, 0.8343, 0.0013], ["Si", 0.4946, 0.0003, 0.0007], ["Si", 0.664, 0.3337, 0.0008], ["Si", 0.8305, 0.6627, 0.9994], ["Si", 0.8311, 0.1632, 0.9999], ["C", 0.1635, 0.6662, 0.0129], ["C", 0.3298, 0.9998, 0.0157], ["C", 0.162, 0.1668, 0.0131], ["C", 0.3299, 0.5011, 0.0129], ["C", 0.4965, 0.8337, 0.0137], ["C", 0.4967, 0.3327, 0.0138], ["C", 0.6624, 0.6636, 0.0123], ["C", 0.8306, 0.9994, 0.0154], ["C", 0.6647, 0.1659, 0.0131], ["C", 0.8296, 0.4993, 0.0155], ["C", 0.9961, 0.832, 0.0129], ["C", 0.9955, 0.3316, 0.0139], ["Si", 0.1664, 0.6666, 0.0557], ["Si", 0.3326, 0.9998, 0.0568], ["Si", 0.1655, 0.1667, 0.0556], ["Si", 0.3327, 0.5003, 0.0554], ["Si", 0.4991, 0.8332, 0.056], ["Si", 0.4994, 0.3334, 0.056], ["Si", 0.6658, 0.6656, 0.0555], ["Si", 0.8332, 0.0003, 0.0566], ["Si", 0.6666, 0.1664, 0.0559], ["Si", 0.8326, 0.4999, 0.0567], ["Si", 0.9992, 0.8331, 0.0557], ["Si", 0.9991, 0.3325, 0.056], ["C", 0.1667, 0.5, 0.0701], ["C", 0.3333, 0.8333, 0.0701], ["C", 0.1667, 1.0, 0.0701], ["C", 0.3333, 0.3333, 0.0701], ["C", 0.5, 0.6667, 0.0701], ["C", 0.5, 0.1667, 0.0701], ["C", 0.6667, 0.5, 0.0701], ["C", 0.8333, 0.8333, 0.0701], ["C", 0.6667, 1.0, 0.0701], ["C", 0.8333, 0.3333, 0.0701], ["C", 0.0, 0.6667, 0.0701], ["C", 0.0, 0.1667, 0.0701], ["Si", 0.1667, 0.5, 0.1123], ["Si", 0.3333, 0.8333, 0.1123], ["Si", 0.1667, 1.0, 0.1123], ["Si", 0.3333, 0.3333, 0.1123], ["Si", 0.5, 0.6667, 0.1123], ["Si", 0.5, 0.1667, 0.1123], ["Si", 0.6667, 0.5, 0.1123], ["Si", 0.8333, 0.8333, 0.1123], ["Si", 0.6667, 1.0, 0.1123], ["Si", 0.8333, 0.3333, 0.1123], ["Si", 0.0, 0.6667, 0.1123], ["Si", 0.0, 0.1667, 0.1123], ["C", 0.1667, 0.6667, 0.1263], ["C", 0.3333, 0.0, 0.1263], ["C", 0.1667, 0.1667, 0.1263], ["C", 0.3333, 0.5, 0.1263], ["C", 0.5, 0.8333, 0.1263], ["C", 0.5, 0.3333, 0.1263], ["C", 0.6667, 0.6667, 0.1263], ["C", 0.8333, 0.0, 0.1263], ["C", 0.6667, 0.1667, 0.1263], ["C", 0.8333, 0.5, 0.1263], ["C", 0.0, 0.8333, 0.1263], ["C", 0.0, 0.3333, 0.1263], ["Si", 0.1667, 0.6667, 0.1684], ["Si", 0.3333, 0.0, 0.1684], ["Si", 0.1667, 0.1667, 0.1684], ["Si", 0.3333, 0.5, 0.1684], ["Si", 0.5, 0.8333, 0.1684], ["Si", 0.5, 0.3333, 0.1684], ["Si", 0.6667, 0.6667, 0.1684], ["Si", 0.8333, 0.0, 0.1684], ["Si", 0.6667, 0.1667, 0.1684], ["Si", 0.8333, 0.5, 0.1684], ["Si", 0.0, 0.8333, 0.1684], ["Si", 0.0, 0.3333, 0.1684], ["C", 1.0, 0.5, 0.1823], ["C", 0.1667, 0.8333, 0.1823], ["C", 0.0, 0.0, 0.1823], ["C", 0.1667, 0.3333, 0.1823], ["C", 0.3333, 0.6667, 0.1823], ["C", 0.3333, 0.1667, 0.1823], ["C", 0.5, 0.5, 0.1823], ["C", 0.6667, 0.8333, 0.1823], ["C", 0.5, 1.0, 0.1823], ["C", 0.6667, 0.3333, 0.1823], ["C", 0.8333, 0.6667, 0.1823], ["C", 0.8333, 0.1667, 0.1823], ["Si", 1.0, 0.5, 0.2246], ["Si", 0.1667, 0.8333, 0.2246], ["Si", 0.0, 0.0, 0.2246], ["Si", 0.1667, 0.3333, 0.2246], ["Si", 0.3333, 0.6667, 0.2246], ["Si", 0.3333, 0.1667, 0.2246], ["Si", 0.5, 0.5, 0.2246], ["Si", 0.6667, 0.8333, 0.2246], ["Si", 0.5, 1.0, 0.2246], ["Si", 0.6667, 0.3333, 0.2246], ["Si", 0.8333, 0.6667, 0.2246], ["Si", 0.8333, 0.1667, 0.2246], ["C", 0.1667, 0.6667, 0.2386], ["C", 0.3333, 0.0, 0.2386], ["C", 0.1667, 0.1667, 0.2386], ["C", 0.3333, 0.5, 0.2386], ["C", 0.5, 0.8333, 0.2386], ["C", 0.5, 0.3333, 0.2386], ["C", 0.6667, 0.6667, 0.2386], ["C", 0.8333, 0.0, 0.2386], ["C", 0.6667, 0.1667, 0.2386], ["C", 0.8333, 0.5, 0.2386], ["C", 0.0, 0.8333, 0.2386], ["C", 0.0, 0.3333, 0.2386], ["H", 0.1667, 0.6667, 0.2625], ["H", 0.3333, 0.0, 0.2625], ["H", 0.1667, 0.1667, 0.2625], ["H", 0.3333, 0.5, 0.2625], ["H", 0.5, 0.8333, 0.2625], ["H", 0.5, 0.3333, 0.2625], ["H", 0.6667, 0.6667, 0.2625], ["H", 0.8333, 0.0, 0.2625], ["H", 0.6667, 0.1667, 0.2625], ["H", 0.8333, 0.5, 0.2625], ["H", 0.0, 0.8333, 0.2625], ["H", 0.0, 0.3333, 0.2625], ["O", 0.2459, 0.4604, 0.7582], ["Y", 0.238, 0.25, 0.7528], ["Y", 0.706, 0.447, 0.8767], ["Y", 0.0271, 0.3717, 0.9291], ["Si", 0.3563, 0.8342, 0.6613], ["Si", 0.8943, 0.106, 0.7913], ["O", 0.965, 0.9903, 0.9634], ["Si", 0.6174, 0.8333, 0.7735], ["O", 0.1853, 0.8615, 0.9638], ["O", 0.9226, 0.5608, 0.8537], ["O", 0.565, 0.8099, 0.7388], ["Si", 0.5382, 0.9193, 0.7174], ["O", 0.3354, 0.0192, 0.9161], ["O", 0.8478, 0.4575, 0.9154], ["O", 0.6849, 0.9984, 0.8598], ["O", 0.819, 0.1303, 0.6462], ["O", 0.5108, 0.0198, 0.7401], ["O", 0.122, 0.549, 0.8104], ["O", 0.4691, 0.1645, 0.6983], ["O", 0.7986, 0.9648, 0.9145], ["Si", 0.3376, 0.1847, 0.6856], ["O", 0.4941, 0.6573, 0.9219], ["O", 0.7307, 0.2604, 0.8565], ["O", 0.1773, 0.0538, 0.6953], ["O", 0.9755, 0.4126, 0.7434], ["O", 0.6208, 0.6342, 0.6951], ["O", 0.3464, 0.6851, 0.6467], ["O", 0.4006, 0.988, 0.8614], ["O", 0.8051, 0.6558, 0.6469], ["O", 0.3473, 0.1838, 0.6492], ["Si", 0.8409, 0.4356, 0.7353], ["O", 0.6112, 0.1114, 0.9032], ["O", 0.805, 0.7086, 0.8687], ["Si", 0.2542, 0.9538, 0.8406], ["O", 0.8341, 0.6383, 0.9628], ["O", 0.4246, 0.834, 0.9069], ["Si", 0.3997, 0.2599, 0.8229], ["O", 0.209, 0.8316, 0.6493], ["O", 0.5207, 0.5278, 0.6452], ["O", 0.0142, 0.0007, 0.6469], ["O", 0.682, 0.0086, 0.6975], ["O", 0.9077, 0.9784, 0.8101], ["O", 0.0122, 0.1592, 0.7661], ["Si", 0.8281, 0.133, 0.682], ["Y", 0.3169, 0.5403, 0.8057], ["Y", 0.0947, 0.7124, 0.783], ["O", 0.3368, 0.6875, 0.9622], ["O", 0.8754, 0.2154, 0.8131], ["Y", 0.6616, 0.7957, 0.8824], ["O", 0.2148, 0.4003, 0.8508], ["O", 0.6984, 0.3493, 0.6491], ["O", 0.1818, 0.509, 0.7037], ["O", 0.8401, 0.5068, 0.7009], ["O", 0.8608, 0.5678, 0.7562], ["O", 0.3471, 0.3395, 0.7992], ["Si", 0.3641, 0.4435, 0.8683], ["O", 0.5296, 0.232, 0.814], ["O", 0.4906, 0.9775, 0.6464], ["Si", 0.8211, 0.4898, 0.9489], ["O", 0.8358, 0.1439, 0.9624], ["O", 0.6779, 0.8554, 0.9652], ["Si", 0.8207, 0.9873, 0.9491], ["O", 0.3416, 0.3206, 0.7028], ["Si", 0.3542, 0.6832, 0.9262], ["Si", 0.8961, 0.8442, 0.7911], ["Y", 0.3375, 0.4963, 0.6796], ["Si", 0.9418, 0.7211, 0.8506], ["Si", 0.7447, 0.1466, 0.8798], ["O", 0.3464, 0.3969, 0.9041], ["O", 0.4715, 0.0054, 0.9644], ["Si", 0.6693, 0.6669, 0.6611], ["O", 0.3978, 0.8303, 0.6956], ["O", 0.9805, 0.4991, 0.6485], ["Si", 0.512, 0.1718, 0.7339], ["O", 0.2046, 0.5661, 0.9119], ["O", 0.2036, 0.68, 0.7488], ["O", 0.2613, 0.1074, 0.8347], ["O", 0.731, 0.7676, 0.7746], ["O", 0.8469, 0.2887, 0.6896], ["O", 0.9091, 0.8471, 0.6956], ["O", 0.1885, 0.3505, 0.6474], ["Y", 0.9991, 0.3991, 0.8444], ["O", 0.6736, 0.8106, 0.6465], ["O", 0.6808, 0.352, 0.9643], ["Y", 0.6149, 0.0926, 0.8196], ["Si", 0.0156, 0.0026, 0.6828], ["O", 0.6807, 0.2967, 0.7397], ["Si", 0.328, 0.0086, 0.9518], ["Y", 0.8023, 0.7018, 0.7288], ["O", 0.4545, 0.3635, 0.854], ["Si", 0.4815, 0.4974, 0.927], ["O", 0.4957, 0.762, 0.7979], ["O", 0.1038, 0.8497, 0.859], ["O", 0.964, 0.1174, 0.6931], ["O", 0.9157, 0.7381, 0.8148], ["O", 0.7172, 0.009, 0.7805], ["O", 0.3277, 0.15, 0.9648], ["Si", 0.8417, 0.4163, 0.6709], ["O", 0.9982, 0.8593, 0.7639], ["O", 0.9127, 0.242, 0.8893], ["O", 0.4733, 0.6124, 0.8605], ["O", 0.4704, 0.4724, 0.9626], ["Si", 0.1541, 0.5182, 0.7382], ["O", 0.9664, 0.487, 0.9648], ["O", 0.3954, 0.1824, 0.7535], ["Si", 0.4437, 0.9877, 0.8965], ["O", 0.2685, 0.8826, 0.8108], ["O", 0.6244, 0.5082, 0.9139], ["O", 0.1505, 0.341, 0.9627]]}, "definitions": "The barrier for holes is the channel's valence edge less the insulator's, and that for electrons is the insulator's conduction edge less the channel's. By our own rule, the glass's valence edge passes over one filled level for every 20 anions, which in oxides usually puts it 0.2 to 0.7 eV under the highest, and with nitrogen can put it further. Its conduction edge passes over up to as many empty levels that are spread over fewer than ten atoms.", "run_times": ["r²SCAN and HSE06 on the channel's crystal (8 atoms): 8 s on 16 vCPUs (Intel Xeon).", "melt, quench and vibrations of the glass with PET-MAD, 6 runs (114 atoms): 1,018 to 1,078 s each on 4 vCPUs (Intel Xeon).", "r²SCAN relaxation of the glass in the DFT code, 6 runs (114 atoms): 362 to 572 s each on 16 vCPUs (AMD EPYC, Intel Xeon).", "levels of the glass in the DFT code, once with HSE06 and twice with dielectric-dependent PBE0, 6 runs (114 atoms): 192 to 746 s each on 16 vCPUs (AMD EPYC, Intel Xeon).", "melt and quench of the insulator on the channel with PET-MAD, 10 runs (277 atoms): 970 to 1,846 s each on 16 vCPUs (AMD EPYC, Intel Xeon).", "r²SCAN relaxation of the stack in the DFT code, 10 runs (373 atoms): 137 to 242 s each on 16 vCPUs (AMD EPYC, Intel Xeon)."]}